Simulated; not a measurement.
{"formula": "CaCuMgF6", "space_group": "P-31c", "property": "magnetic ground state among collinear orders", "method": {"name": "r²SCAN", "program": "dft", "known_error": "On insulators without a U in our tests, it told rightly whether a magnet has a net moment or is an antiferromagnet in 124 of 135, missed measured ordered moments by 0.4 μB on average, and gave an order to 9 of 22 that really have none. Its competing phases and elements may have used any of our builds. Put on one zero, their energies agreed within 0.13 meV per atom in nine of ten, but about one magnetic run in fifty ended in another state."}, "notes": ["The moments are spins alone, and a site's is that within a sphere whose radius is about 0.4 of its atom's shortest bond."], "caution": "Some of these results are doubtful; see the notes after them.", "values": {"magnetic_order": "ferromagnetic", "kind_of_order_is_decided_in_this_method": false, "net_moment_μB_per_formula_unit": 1.0, "magnetisation_T": 0.1, "site_moments_μB": {"Cu": 0.79, "F": [0.06, 0.02]}, "list_of_orders_from_another_structure_or_filling": [{"order": "parallel spins", "energy_meV_per_magnetic_atom": 0}, {"order": "spins opposed in none of the Cu–Cu pairs at 5.10 Å, none at 5.25 Å and all at 5.67 Å", "energy_meV_per_magnetic_atom": 0.0}, {"order": "spins opposed in all of the Cu–Cu pairs at 5.10 Å, half at 5.25 Å and half at 5.67 Å", "energy_meV_per_magnetic_atom": 0.1}, {"order": "spins opposed in all of the Cu–Cu pairs at 5.10 Å, half at 5.25 Å and all at 5.67 Å", "energy_meV_per_magnetic_atom": 0.1}]}, "structure": {"cell": {"a": 5.198, "c": 9.756}, "sites": [["Ca", "2b", 0, 0, 0], ["Cu", "2c", "1/3", "2/3", 0.25], ["Mg", "2d", "2/3", "1/3", 0.25], ["F", "12i", 0.0055, 0.3562, 0.6387]], "relaxed_in": "r²SCAN", "starting_structure": "a calculated one from the Alexandria database"}, "ground_state": {"method": "r²SCAN", "program": "dft", "energy_above_hull_meV_per_atom": 54}, "notes_on_the_results": {"notes": ["By their coarse meshes of k-points, the list's energies can be several meV off.", "The runs in the list of orders had another structure, spin state or filling of the orbitals than the ground state, so their energies don't measure the coupling of its spins.", "The lowest orders that were compared lie within 1 meV per magnetic atom of each other, so in this method the crystal would order only below about 10 K, if at all, unless other pairs of spins couple more strongly.", "In a separate calculation of its elastic constants at 0 K, a strain lowered the structure's energy, so it came out mechanically unstable. These values are for it undistorted.", "The magnetic order is undecided, since the lowest states are too close to rank with confidence. One of them has opposed spins and no net moment, and the values are for another.", "This is the lowest state found from 15 collinear starts. The list's distances and energies, per Cu, are from rougher runs with fewer k-points, on one structure close to the final one. With the two compared states relaxed and with the full k-points, the best other state lies within 0.1 meV per Cu of it. In the rougher runs, an opposed order at +0.1 meV per Cu has a gap in r²SCAN that is 0.07 eV wider than parallel spins'. The list leaves out further states, from +0.1 up.", "Parallel spins gain 281 meV per Cu on leaving the crystal's symmetry, under which the electrons share a degenerate level's orbitals equally. That comes from filling some of those orbitals rather than others, together with the distortion, and mostly from the filling if the atoms hardly move.", "A distortion to a lower symmetry strains the crystal by up to 2.4% and shifts atoms by up to 0.08 Å, which is averaged out in the structure that is given. Before that averaging, Cu has 6 F (2 at 1.90, 2 at 2.08 and 2 at 2.09 Å).", "Without a U, the gap in r²SCAN of a compound with moments on an open d shell can be several times too narrow."]}}